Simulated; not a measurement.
{"formula": "BaPt4As6", "space_group": "C2/c", "property": "Seebeck coefficient against doping and temperature", "of": {"carriers": "electrons"}, "method": {"name": "Boltzmann equation at a constant relaxation time, on r²SCAN's bands with spin–orbit coupling", "program": "The DFT code and BoltzTraP2 26.3.1", "known_error": "In our tests on 18 doped crystals with gaps under 1 eV in r²SCAN, it missed 76 measured coefficients by 24 μV/K in the median, and nine in ten by under 100. Our checks add no k-points between the lines that a note describes, so a value can occasionally be off by several times what they show, above all where many bands cross near an edge, as in a supercell."}, "notes": ["The undoped values hang on the gap, and the coefficient above all on the assumption that electrons and holes have the same relaxation time. At 300 K they hold only for a perfect crystal, since a real one's defects can outnumber so few carriers.", "Each mass is that of one parabolic band with as many electrons and the same conductivity or Seebeck coefficient. Those are of the electrons alone, and count the undoped crystal's own among them.", "The values without an axis are for grains of all orientations side by side. In so low a symmetry the axes are the conductivity's principal ones, which are found anew at each doping and temperature.", "While one sign of carrier conducts, the coefficient depends on how the relaxation time changes with energy, and not on its length. The second set of values has scattering in proportion to the density of states, which in doped crystals missed measurements by more, nearly always falling short, and sometimes had the wrong sign.", "The highest power factor is sought among the dopings of 10¹⁷ to 10²¹ per cm³ that give the coefficient the carriers' own sign, and leave the Fermi level within 0.5 eV of the gap.", "Doping only moves the Fermi level in the static crystal's bands, which is crude at 10²¹ per cm³. Phonon drag and polarons are left out, and whether the crystal can be so doped or so heated isn't calculated."], "caution": "Some of these results are doubtful; see the notes after them.", "values": {"net_doping_per_cm3": [1e+18, 1e+19, 1e+20, 1e+21], "seebeck_coefficient_microvolt_per_K": {"300 K": [-417, -226, -79, -27], "600 K": [-326, -315, -144, -52], "900 K": [-101, -249, -195, -75]}, "seebeck_coefficient_with_scattering_by_density_of_states_microvolt_per_K": {"300 K": [-367, -178, -43, 28], "600 K": [-358, -258, -87, 26], "900 K": [-218, -250, -124, 13]}, "seebeck_coefficient_by_axis_microvolt_per_K": {"best conducting": {"300 K": [-413, -222, -75, -27], "600 K": [-408, -311, -139, -50], "900 K": [-230, -299, -191, -70]}, "second": {"300 K": [-420, -228, -81, -23], "600 K": [-267, -317, -148, -49], "900 K": [-21, -210, -198, -74]}, "third": {"300 K": [-429, -238, -89, -30], "600 K": [-189, -326, -155, -59], "900 K": [37, -175, -203, -88]}}, "conductivity_over_relaxation_time_1e18_per_ohm_m_s": {"300 K": [0.091, 0.9, 8.0, 48], "600 K": [0.13, 0.82, 7.4, 45], "900 K": [0.72, 1.0, 6.7, 41]}, "conductivity_over_relaxation_time_by_axis_1e18_per_ohm_m_s": {"best conducting": {"300 K": [0.16, 1.6, 13, 77], "600 K": [0.2, 1.4, 12, 71], "900 K": [0.97, 1.6, 11, 64]}, "second": {"300 K": [0.074, 0.73, 6.6, 43], "600 K": [0.11, 0.68, 6.3, 40], "900 K": [0.7, 0.92, 5.7, 36]}, "third": {"300 K": [0.039, 0.4, 4.0, 25], "600 K": [0.071, 0.4, 3.9, 25], "900 K": [0.49, 0.6, 3.6, 24]}}, "undoped_seebeck_coefficient_microvolt_per_K": {"300 K": -138, "600 K": -77, "900 K": -74}, "undoped_seebeck_coefficient_with_scattering_by_density_of_states_microvolt_per_K": {"300 K": -305, "600 K": -248, "900 K": -208}, "undoped_seebeck_coefficient_by_axis_microvolt_per_K": {"best conducting": {"300 K": -486, "600 K": -280, "900 K": -211}, "second": {"300 K": 50, "600 K": 33, "900 K": 10}, "third": {"300 K": 274, "600 K": 143, "900 K": 67}}, "undoped_conductivity_over_relaxation_time_1e18_per_ohm_m_s": {"300 K": 0.0004, "600 K": 0.089, "900 K": 0.7}, "undoped_conductivity_over_relaxation_time_by_axis_1e18_per_ohm_m_s": {"best conducting": {"300 K": 0.00054, "600 K": 0.12, "900 K": 0.92}, "second": {"300 K": 0.00039, "600 K": 0.087, "900 K": 0.69}, "third": {"300 K": 0.00028, "600 K": 0.063, "900 K": 0.5}}, "undoped_carriers_of_each_sign_per_cm3": {"300 K": 2600000000000000.0, "600 K": 6.5e+17, "900 K": 6.2e+18}, "fermi_level_above_the_conduction_band_bottom_eV": {"300 K": [-0.06, 0.01, 0.12, 0.43], "600 K": [-0.17, -0.06, 0.1, 0.41], "900 K": [-0.18, -0.13, 0.06, 0.38]}, "conductivity_mass_in_electron_masses": {"300 K": [0.31, 0.31, 0.35, 0.59], "600 K": [0.34, 0.35, 0.38, 0.63], "900 K": [0.39, 0.4, 0.42, 0.68]}, "seebeck_mass_in_electron_masses": {"300 K": [0.55, 0.56, 0.59, 0.88], "600 K": [0.59, 0.59, 0.62, 0.87], "900 K": [0.64, 0.64, 0.67, 0.86]}, "highest_power_factor_over_relaxation_time_1e10_W_per_m_K2_s": {"300 K": 5.5, "600 K": 16, "900 K": 28}, "doping_at_that_power_factor_per_cm3": {"300 K": 3e+19, "600 K": 1e+20, "900 K": 3e+20}, "seebeck_coefficient_at_that_power_factor_microvolt_per_K": {"300 K": -137, "600 K": -126, "900 K": -133}, "gap_of_these_bands_eV": 0.44}, "structure": {"cell": {"a": 8.756, "b": 8.383, "c": 12.067, "beta": 90.7}, "sites": [["Ba", "4e", 0, 0.1029, 0.25], ["Pt", "4a", 0, 0, 0], ["Pt", "4b", 0, 0.5, 0], ["Pt", "8f", 0.2144, 0.2071, 0.7503], ["As", "8f", 0.1143, 0.4787, 0.6916], ["As", "8f", 0.1319, 0.2461, 0.9458], ["As", "8f", 0.2496, 0.3722, 0.4447]], "relaxed_in": "r²SCAN", "starting_structure": "a calculated one from the Materials Project"}, "ground_state": {"method": "r²SCAN", "program": "dft", "energy_above_hull_meV_per_atom": 0, "magnetic_order": "none"}, "notes_on_the_results": {"notes": ["The undoped crystal's own electrons and holes change the coefficient by 10 μV/K or more up to 10¹⁸ per cm³ at 600 K and up to 10¹⁹ at 900 K, and the second set's often at heavier doping and lower temperature too. Those values hang on the gap, and on giving electrons and holes the same relaxation time. r²SCAN usually makes a gap too narrow. HSE06 gives these bands a gap of 0.64 eV.", "The bands have a gap of 0.44 eV, against a gap of 0.39 eV without spin–orbit coupling.", "The sums count the calculated bands' states within 1.2 eV of the band edges, with BoltzTraP2's limit on the Fermi function's argument (fd._FD_XMAX) set to 60. For the second set, our script finds the mean squared velocity at each energy in bins of 0.005 meV, on up to eight randomly shifted k-meshes.", "BoltzTraP2 interpolated the bands from 3,658 k-points that symmetry leaves distinct, and misses further points near the edges by about 1 meV. The crystal's lattice planes lie up to 12.1 Å apart, so each k-point near a band edge was put on a line of 16 across the zone, at right angles to those planes. As a check, the sums were repeated with lines of half as many, and with a Fourier series that is smoother from one line to the next, each time with other random shifts. That changes the given tables of Seebeck coefficients and conductivities by 1% or less, with a coefficient's size taken as at least 86 μV/K and at most 500.", "The remaining notes are on the crystal's structure and ground state.", "In r²SCAN, a gap as narrow as this crystal's is often half the real one, or less."]}, "run_times": {"this_property": ["r²SCAN+SOC single point with band energies, 6 runs (22 atoms, 48 k-points): from 53 s (bands at 30 k-points) to 2.2 min (bands at 92 k-points) on 16 vCPUs (AMD EPYC), summing to 9.5 min.", "r²SCAN+SOC single point with band energies, 27 runs (22 atoms, 48 k-points): from 4.2 min (bands at 120 k-points) to 11 min (bands at 119 k-points) on 16 vCPUs (Intel Xeon), summing to 2.9 h.", "BoltzTraP2, band interpolation and Boltzmann transport, 3 runs (22 atoms, 14 bands): from 30 s (1,834 irreducible k-points) to 2.1 min (3,658 irreducible k-points) on 4 vCPUs (AMD EPYC), summing to 4.1 min.", "Together these used 49 vCPU-hours."]}}